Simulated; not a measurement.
{"formula": "RaCo3V2O8(OH)2", "space_group": "R-3m", "property": "magnetic ground state among collinear orders", "method": {"name": "r²SCAN+U (U = 2.3 eV on Co and 1 eV on V)", "program": "dft", "known_error": "On oxides and halides with a U in our tests, it told rightly whether a magnet has a net moment or is an antiferromagnet in 158 of 184, missed measured ordered moments by 0.3 μB on average, and gave an order to 10 of 11 that really have none."}, "notes": ["The moments are spins alone, and a site's is that within a sphere whose radius is about 0.4 of its atom's shortest bond.", "A label such as O3 counts that element's sites, in the structure's order.", "The values with spin–orbit coupling rest on a further run, with no atom moved and the spins started along c. All the others leave it out.", "Nearly all the compounds of Ra from which the hull is built are copies of like elements' compounds, so a missing competing phase is likelier than usual.", "In our tests on oxides, the gap in r²SCAN with a U missed measured ones by 0.5 eV on average, and was about as often too wide as too narrow."], "caution": "Some of these results are doubtful; see the notes after them.", "values": {"magnetic_order": "ferrimagnetic", "kind_of_order_is_decided_in_this_method": false, "net_moment_μB_per_formula_unit": 3.0, "magnetisation_T": 0.16, "site_moments_μB": {"Co": [2.55, -2.54], "O3": [0.04, 0.0]}, "with_spin_orbit": {"sizes_of_spin_moments_μB": {"Co": 2.55}, "net_spin_moment_μB_per_formula_unit": 3.0}, "without_it_on_the_same_k_points": {"sizes_of_spin_moments_μB": {"Co": 2.55}, "net_spin_moment_μB_per_formula_unit": 3.0}, "list_of_orders": [{"order": "spins opposed in 2/3 of the Co–Co pairs at 2.96 Å, 1/3 at 5.13 Å and 1/3 at 7.31 Å", "energy_meV_per_magnetic_atom": -0.8}, {"order": "the ground state's order (spins opposed in 2/3 of the Co–Co pairs at 2.96 Å, 2/3 at 5.13 Å and 2/3 at 7.31 Å)", "energy_meV_per_magnetic_atom": -0.3}, {"order": "spins opposed in 1/3 of the Co–Co pairs at 2.96 Å, 2/3 at 5.13 Å and 2/3 at 7.31 Å", "energy_meV_per_magnetic_atom": -0.2}, {"order": "parallel spins", "energy_meV_per_magnetic_atom": 0}]}, "structure": {"cell": {"a": 5.927, "c": 21.297}, "sites": [["Ra", "3a", 0, 0, 0], ["Co", "9d", 0.5, 0, 0.5], ["V", "6c", 0, 0, 0.415], ["O", "6c", 0, 0, 0.213], ["O", "6c", 0, 0, 0.3366], ["O", "18h", 0.1612, 0.8388, 0.5595], ["H", "6c", 0, 0, 0.2594]], "relaxed_in": "r²SCAN+U (U = 2.3 eV on Co and 1 eV on V)", "starting_structure": "a guess, made by putting other elements into another crystal's structure, with its cell estimated from like compounds, by learned potentials and a fit to DFT's volumes"}, "ground_state": {"method": "r²SCAN+U", "program": "dft", "energy_above_hull_meV_per_atom": 0}, "notes_on_the_results": {"notes": ["By their coarse meshes of k-points, the list's energies can be several meV off.", "The magnetic order is undecided, since most of the net moment is that of Co spins, alone or in chains or layers, on which the other spins' couplings largely cancel, and no order was obtained that differs only in that these alternate. The values are for the one that ends lowest. Spins are opposed in 2/3 of the Co–Co pairs at 2.96 Å.", "This is the lowest state found from six collinear starts. The list's distances and energies, per Co, are from rougher runs with fewer k-points, on the structure relaxed from parallel spins. With the two compared states relaxed and with the full k-points, this state lies 4.5 meV per Co below parallel spins. The order that is lowest in the list ends 4.0 meV per Co above this one. The list leaves out further states, from 0.0 up.", "The electrons with a U may settle in several states, and this is the lowest that a search found in this cell. The orbitals with a U have less symmetry than the starting structure, and the atoms were free to follow."]}}